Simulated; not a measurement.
{"molecule": "PH(tBu)", "what": "The cross section and rate for the ionisation of (tert-butyl)hydridophosphorus by electrons, with its polarisability, in the gas", "formula": "C4H10P", "ligands": {"tBu": "tert-butyl"}, "about": "Each species is calculated as one molecule in vacuum, in its lowest form found. Molecules are chosen to fill series, and some have never been made.", "series": ["The ions of MH(tBu), in the gas", "The ions of PHX, in the gas", "The ions of PHₙ(tBu), in the gas"], "method": {"structure": "The lowest form found of the neutral, a doublet, from starts that the learned potential OrbMol-v2 proposed. It was relaxed in ωB97X-D3(BJ), in PySCF.", "cross_section": "The binary-encounter-Bethe (BEB) model of Kim and Rudd (Phys. Rev. A 50, 3954), a formula with no fitted constant, on the binding and kinetic energies of Hartree–Fock orbitals from PySCF 2.15.1. Those are in def2-TZVP. The level with the largest share (96%) of the orbital that ωB97X-D3(BJ)'s ion lacks is moved to ωB97M-V's vertical ionisation energy, as is any that lies above that, and the others keep Hartree–Fock's energies, which are often too deep. The rates depend strongly on those levels, so they're rougher than the peak. It's the total over all the ions that a collision gives, but leaves out excitation followed by autoionisation. Orbitals of like energies are listed together. Atoms beyond Ne have that basis uncontracted, and SBKJC core potentials, after Huo and Kim (Chem. Phys. Lett. 319, 576). Ionisation from those cores is left out.", "on_G₀W₀'s_levels": "The same sum, on ωB97X-D3(BJ)'s orbitals in that basis, with their binding energies from PySCF's G₀W₀ (density-fitted, by analytic continuation), and with no level moved. Each estimates a band of the photoelectron spectrum, without spin–orbit coupling, though beyond about 20 eV a real band often breaks up into satellites. Levels that DFT puts deeper than 40 eV only keep DFT's energies, and are marked so. A level's make-up is Löwdin's, in the free atoms' orbitals. Each spin has levels of its own, which only roughly stand for the ion's multiplets.", "dipole_and_polarisability": "ωB97M-V without its VV10 term, in PySCF, with all electrons in x2c-TZVPPall and diffuse functions. The polarisability is the electronic part alone, from the dipole in small static fields."}, "checks_against_measurements": ["On 13 measured peak cross sections of main-group molecules (etchants, CO2 and halides of Si, Ga, Ge and Sn), BEB on Hartree–Fock's levels is off by a mean of 1.54 Å² (20.6%), and it misses the limits that were set beforehand (20% in values, 50% in their differences, and 85% of those with the right sign). Its mean signed error is -9.8%, and its largest is 3.71 Å². Its differences between related molecules are 38% off, and 10 of the 11 that are clearly not zero have the right sign. On those 13, BEB on G₀W₀'s levels is off by 22.7%, and misses the limits too. On 7 more (alcohols, oxides of nitrogen and C2H2), which are too few to judge, the two are off by 12.5% and 20.6%, or 16.1% and 19.5% with a rough value for SiMe4.", "The rates, and the cross sections away from the peak, aren't checked.", "On 240 measured photoelectron bands up to 20 eV, of 50 small closed-shell molecules with no metal (matched in order), G₀W₀ is off by a mean of 0.24 eV (1.6%) and at most 1.0 eV, which passes the limit of 3% that was set beforehand. On 58 measured first bands of closed shells, many with heavy atoms, G₀W₀ is off by a mean of 0.15 eV (1.3%) and at most 0.5 eV, which passes the limit of 3% that was set beforehand. Radicals' aren't checked.", "On 16 measured polarisabilities (of hydrides, halides, three metallocenes and OsO4), ωB97M-V is off by a mean of 0.31 Å³ (3.6%), which passes the limit of 6% that was set beforehand, as do its trends. It had no case like this one, so this counts as unchecked."], "vertical_ionisation_energy_eV": {"ωB97M-V": 8.41, "PBE0-D3(BJ)": 8.6, "r²SCAN-D4": 8.7, "B2GP-PLYP-D3(BJ)": 8.52, "CCSD(T)": 8.54}, "Hartree–Fock_orbitals_[binding_eV,kinetic_eV,electrons]": [[9.5, 17.9, 1, "moved to the ionisation energy"], [10.0, 20.7, 1], [10.4, 22.8, 1], [12.2, 25.6, 2], [13.0, 32.6, 4], [14.1, 28.4, 2], [14.8, 26.3, 4], [16.3, 25.0, 4], [16.6, 23.6, 2], [19.1, 26.0, 1], [19.6, 30.3, 1], [22.0, 23.1, 1], [23.2, 17.8, 1], [25.5, 34.6, 4], [29.8, 33.2, 2], [305.6, 435.9, 8]], "BEB_cross_section_Å²": {"10 eV": 0.229, "12 eV": 0.787, "15 eV": 2.16, "20 eV": 5.42, "30 eV": 10.2, "50 eV": 13.9, "70 eV": 14.6, "100 eV": 14.0, "200 eV": 10.8, "500 eV": 6.24, "1000 eV": 3.75}, "its_peak": {"eV": 70, "Å²": 14.6}, "BEB_rate_coefficient_for_Maxwellian_electrons_m³_per_s": {"kT = 2 eV": {"value": 4.5e-16, "with_the_methods'_highest_and_lowest_ionisation_energies": [4e-16, 4.5e-16]}, "kT = 3 eV": {"value": 3.2e-15, "with_the_methods'_highest_and_lowest_ionisation_energies": [3.1e-15, 3.2e-15]}, "kT = 5 eV": {"value": 2e-14, "with_the_methods'_highest_and_lowest_ionisation_energies": [2e-14, 2e-14]}, "kT = 10 eV": {"value": 1e-13, "with_the_methods'_highest_and_lowest_ionisation_energies": [1e-13, 1e-13]}}, "on_G₀W₀'s_levels": {"G₀W₀_levels_[binding_eV,kinetic_eV,electrons,make-up]": [[8.8, 18.0, 1, "93% P 3p"], [9.7, 22.1, 1, "56% P 3p, 21% C 2p"], [10.1, 23.4, 1, "52% P 3p, 25% C 2p"], [11.6, 26.3, 2, "36% C 2p, 30% H 1s"], [12.2, 33.0, 4, "68% C 2p, 26% H 1s"], [13.4, 29.1, 2, "57% C 2p, 42% H 1s"], [14.0, 26.7, 4, "60% C 2p, 35% H 1s"], [15.3, 25.5, 4, "63% C 2p, 28% H 1s"], [15.5, 23.9, 2, "57% C 2p, 29% H 1s"], [17.6, 30.5, 2, "35% C 2p, 29% H 1s"], [19.8, 20.5, 1, "33% P 3s, 29% C 2p"], [20.3, 18.0, 1, "43% P 3s, 25% C 2p"], [22.5, 35.4, 4, "48% C 2s, 33% H 1s"], [25.7, 33.6, 2, "64% C 2s"], [279.6, 435.5, 8, "99% C 1s", "DFT's"]], "BEB_cross_section_Å²": {"10 eV": 0.184, "12 eV": 0.799, "15 eV": 2.56, "20 eV": 6.31, "30 eV": 11.6, "50 eV": 15.5, "70 eV": 16.1, "100 eV": 15.3, "200 eV": 11.8, "500 eV": 6.74, "1000 eV": 4.04}, "its_peak": {"eV": 68, "Å²": 16.1}, "BEB_rate_coefficient_for_Maxwellian_electrons_m³_per_s": {"kT = 2 eV": 4.7e-16, "kT = 3 eV": 3.6e-15, "kT = 5 eV": 2.3e-14, "kT = 10 eV": 1.2e-13}, "agreement": "Its first level, at 8.75 eV, is 4% above ωB97M-V's vertical ionisation energy. Its peak is 10% above that on Hartree–Fock's levels, and its rate at kT = 3 eV is 12% above theirs."}, "in_ωB97M-V": {"dipole_moment_D": 1.35, "mean_polarisability_Å³": 11.8}, "atoms_in_ωB97X-D3(BJ)_Å": "P 0.000 0.000 0.000; H 0.775 1.053 0.567; C 1.178 1.015 -2.310; C 1.106 -0.272 -1.475; C 2.511 -0.672 -1.000; C 0.493 -1.406 -2.311; H 1.628 1.840 -1.736; H 0.179 1.336 -2.644; H 1.797 0.849 -3.209; H 2.978 0.132 -0.409; H 3.161 -0.877 -1.869; H 2.483 -1.581 -0.377; H 0.422 -2.340 -1.730; H -0.520 -1.146 -2.657; H 1.115 -1.606 -3.200", "run_times": ["ωB97X-D3(BJ) relaxations of a neutral species, with its vibrations, and its single points in four functionals and with spin–orbit coupling, and its ions at that structure, its Hartree–Fock orbitals and its dipole in small fields, in PySCF (15 atoms): 479 s on 4 vCPUs (AMD EPYC).", "ωB97X-D3(BJ) single points of a neutral and its cation, with the neutral's Hartree–Fock orbitals and G0W0 levels, in PySCF (15 atoms): 100 s on 4 vCPUs (AMD EPYC)."]}